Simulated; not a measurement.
{"formula": "BaIrO3", "space_group": "C2/m", "property": "surface energy and work function", "of": {"face": "(2 0 -1)", "terminations": ["2 O (out of IrO2), with Ir at 0.56 Å beneath it as cut", "Ir (out of IrO2), with BaO at 0.28 Å beneath it as cut"]}, "method": {"name": "r²SCAN on a slab", "program": "dft", "known_error": "In our r²SCAN tests on four faces of Fe and Ni, work functions were 0.25 to 1.0 eV too low, and Fe's mean surface energy matched measurement; other magnets' are untested."}, "notes": ["The slab was started in the crystal's magnetic order, and no other was tried at the face.", "The surface stress is rough: in our test on one face of a metal, it went from 0.8 to 1.9 N/m with the mesh and the thickness.", "The cut shares one plane's atoms unevenly between the two sides, and a face that ends in a whole plane can have very different values.", "The cut breaks 26.2 Ba–O (2.63 to 3.14 Å), 6.0 Ir–O (2.01 to 2.03 Å) and 1.2 Ir–Ir (2.54 Å) bonds per nm², for the two new faces together.", "The slab's two sides differ, so its energy and stress are their means, and any pair of numbers is in the order of the terminations.", "The slab is bare and stoichiometric. A learned potential (PET-OMat) chose its cut and starting positions, from which r²SCAN relaxed it, with its middle held. A reconstruction may have been missed, and no other thickness was tried.", "The values leave out spin–orbit coupling.", "The remaining notes are on the crystal's structure and ground state.", "A real form can lie above another if it is made at high pressure or temperature. DFT can also misrank two forms, as r²SCAN puts rutile above anatase, and hcp Co above bcc.", "Without a U, r²SCAN can turn an insulating oxide or halide with moments into a metal.", "r²SCAN can give a metal moments that are too large, or that the real one lacks, and can choose the wrong order."], "caution": "Some of these results are doubtful; see the notes after them.", "values": {"mean_surface_energy_J_per_m2": 0.99, "work_function_eV": [4.52, 3.31], "mean_tensile_surface_stress_averaged_over_directions_N_per_m": 0.5, "outer_atoms_move_out_from_slab_middle_A": [{"O": -0.21}, {"Ir": -0.68}]}, "structure": {"cell": {"a": 10.096, "b": 5.751, "c": 14.897, "beta": 103.36}, "sites": [["Ba", "4i", 0.1342, 0, 0.4265], ["Ba", "4i", 0.2709, 0, 0.7482], ["Ba", "4i", 0.3523, 0, 0.0763], ["Ir", "2a", 0, 0, 0], ["Ir", "2d", 0, 0.5, 0.5], ["Ir", "4i", 0.0361, 0, 0.1742], ["Ir", "4i", 0.422, 0, 0.3257], ["O", "4i", 0.1428, 0, 0.9242], ["O", "4i", 0.2139, 0, 0.2705], ["O", "4i", 0.3855, 0, 0.5962], ["O", "8j", 0.0476, 0.2512, 0.762], ["O", "8j", 0.1024, 0.2313, 0.0938], ["O", "8j", 0.1141, 0.2602, 0.5836]], "relaxed_in": "r²SCAN", "starting_structure": "a measured one from the Crystallography Open Database", "slab": {"atoms": 90, "thickness_A": 15.1, "surface_cell": {"a": 5.75, "b": 14.86, "gamma": 78.8}}}, "ground_state": {"method": "r²SCAN", "program": "dft", "energy_above_hull_meV_per_atom": 11, "magnetic_order": "antiferromagnetic", "kind_of_order_is_decided_in_this_method": false}, "notes_on_the_results": {"notes": ["Relaxing moves O atoms by up to 2.7 Å, so the values are of a face that has rearranged, and may no longer end as it was cut.", "Another cut of this face gives 1.06 J/m², as the mean of its two sides.", "The remaining notes are on the crystal's structure and ground state.", "The crystal lies 11 meV per atom above another structure of this formula, one from our own calculations in space group Pnma.", "The magnetic order is undecided, since the lowest states are too close to rank with confidence."]}, "run_times": {"this_property": ["The learned potential PET-OMat, first guess at the structure, which DFT may not use (30 atoms): 12 s on 4 vCPUs (Intel Xeon).", "The learned potential PET-OMat, screening and relaxations of candidate slabs, 5 runs: from 9 s (at most 96 atoms) to 13 min (at most 96 atoms, 13 faces) on 16 vCPUs, summing to 25 min.", "r²SCAN relaxation in a fixed cell, 3 runs (90 atoms, 21 k-points, spin-polarised, cell with vacuum): from 2.2 h (9 steps) to 3.2 h (12 steps) on 16 vCPUs (AMD EPYC), summing to 8.6 h.", "r²SCAN relaxation in a fixed cell (120 atoms, 12 k-points, spin-polarised, cell with vacuum, 10 steps): 2.5 h on 32 vCPUs (AMD EPYC).", "r²SCAN single point, 4 runs (spin-polarised, cell with vacuum): from 25 min (90 atoms, 40 k-points) to 1.8 h (120 atoms, 24 k-points) on 32 vCPUs (AMD EPYC), summing to 3.4 h.", "r²SCAN single point, 3 runs (30 atoms, spin-polarised): from 17 min (520 k-points) to 45 min (560 k-points) on 16 vCPUs (AMD EPYC), summing to 82 min.", "r²SCAN single point with band energies (120 atoms, 24 k-points, bands at 14 k-points, spin-polarised, cell with vacuum): 2.6 h on 32 vCPUs (AMD EPYC).", "Together these used 439 vCPU-hours.", "These runs were for 4 cuts of its faces together."]}}